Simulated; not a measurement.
{"material": "AlN with Fe on 8.33% of the cation sites, stress-free", "wanted": "its permittivity, stiffness and piezoelectric constants", "series": ["AlN with 4 X on cation sites, in a cell of 48 formula units, stress-free: the element X changes", "AlN with n Fe on cation sites, in a cell of 48 formula units, stress-free: the number n changes"], "method": "Plane-wave PAW DFT in our DFT code, at 0 K, in a neutral periodic cell of 48 formula units, Al44Fe4N48, with a smooth cutoff centred at 570 eV (510 in HSE06). Structures were searched with the learned potential PET-MAD, and relaxed on the forces of r²SCAN+rVV10. The cations are in one fixed quasi-random arrangement. The cell's a and c are relaxed, and it keeps its hexagonal shape. The moments of Fe start high and parallel, and there is no Hubbard U. Values in r²SCAN, PBEsol, LDA and HSE06 are each relaxed again in that functional, on its own lattice. Gaps are between the last filled and the first empty level on four k-points that include Γ, after a search for lower electronic states. Optical permittivities and Born charges are by perturbation theory, on k-points that our DFT code refines. The ions' harmonic response, the stiffness and the Berry phases are by finite differences on the k-point (¼, ¼, ¼), and in HSE06 on those four points.", "definitions": "Permittivities are relative and at fixed strain, stiffnesses are at fixed field, and piezoelectric constants are the proper ones. All are those of one domain, with no part from moving walls, hopping defects or a change of phase. Axis 3 is c, from a cation to the anion that it bonds along c, and the tensors are averaged about it. d33f = e33/C33 and e31f = e31 − e33·C13/C33 are a clamped film's, kt² = e33²/(e33² + ε₀·ε33·C33), and the sound speed is the longitudinal one at open circuit. The effective polar frequency is that at which one vibration with all the Born charges' strength would give the ions' part of the permittivity. The shifts are means along axis 3, for a field or a strain along it, and linearity is tested only there. Coordinations are Hoppe's effective ones.", "known_errors": ["Mean errors of r²SCAN+rVV10 against measurements at room temperature, with marks that were set beforehand: undoped wurtzites' stiffness, 5% on 15 values (mark 10%); undoped wurtzites' piezoelectric constants, 17% on 6 values (mark 20%); undoped wurtzites' static permittivity, 8% on 5 values (mark 15%); AlScN's stiffness, 5% on 14 values (mark 10%) and 8% on 6 changes with doping (mark 50%); AlScN's piezoelectric constants e, 10% on 11 values (mark 20%) and 22% on 2 changes with doping (mark 50%); AlScN's piezoelectric constants d, 13% on 7 values (mark 30%); d33 in wurtzite alloys other than AlScN, 57% on 4 values (mark 30%), which misses; their gain in d33, 37% on 6 changes with doping (mark 50%); AlN alloys' coupling, 36% on 7 values (mark 30%) and 65% on 2 changes with doping (mark 50%), which misses; AlN alloys' sound speed, 6% on 5 values (mark 7%) and 20% on 3 changes with doping (mark 50%); AlN alloys' static permittivity, 19% on 8 values (mark 20%); wurtzites' optical permittivity, 12% on 11 values (mark 10%) and 37% on 5 changes with doping (mark 50%), which misses.", "For AlN and its alloys alone, the sizes were off by these amounts: static permittivity −35 to +15% (9 values); constants e −13 to +24% (14 values); constants d −22 to +28% (9 values); coupling −4 to +94% (7 values); stiffness −16 to +14% (19 values); optical permittivity −6 to −3% (3 values).", "Most alloys' measured values are films' or resonators', and laboratories differ by up to about half, so that error may not all be the method's. Strained films, GaN's piezoelectric constants and hosts other than AlN, GaN and ZnO weren't checked against measurements.", "Against denser k-meshes, in three alloys, the semilocal permittivities, stiffnesses and e33 moved by 0.2% at most, and the shears' e by under 2%.", "In 8 polar cells VASP, along our DFT code's patterns of shifts, differed on average by 12.6% in the ions' part of ε33, 1.2% in e33 and 0.3% in C33.", "In 12 nitride alloys, the standard deviation between two or three quasi-random arrangements was 0 to 8% in e33, 1 to 12% in d33f and 0 to 5% in ε33."], "doubts": ["Some of these results are doubtful; see the notes after them."], "phases": {"wurtzite": {"static_permittivity_33": {"r²SCAN+rVV10": 9.77, "r²SCAN": 9.8, "PBEsol": 10.68, "LDA": 10.45, "HSE06": 9.65}, "static_permittivity_11": {"r²SCAN+rVV10": 8.26, "r²SCAN": 8.28, "PBEsol": 8.96, "LDA": 8.8, "HSE06": 8.13}, "optical_permittivity_33": {"r²SCAN+rVV10": 4.79, "r²SCAN": 4.77, "PBEsol": 5.35, "LDA": 5.29, "HSE06": 4.59}, "optical_permittivity_11": {"r²SCAN+rVV10": 4.56, "r²SCAN": 4.55, "PBEsol": 5.06, "LDA": 5.0, "HSE06": 4.39}, "e33_C_per_m2": {"r²SCAN+rVV10": 1.44, "r²SCAN": 1.4, "PBEsol": 1.52, "LDA": 1.58, "HSE06": 1.47}, "e31_C_per_m2": {"r²SCAN+rVV10": -0.57, "r²SCAN": -0.55, "PBEsol": -0.61, "LDA": -0.64, "HSE06": -0.58}, "e15_C_per_m2": {"r²SCAN+rVV10": -0.29, "r²SCAN": -0.27, "PBEsol": -0.31, "LDA": -0.33, "HSE06": -0.29}, "d33_pm_per_V": {"r²SCAN+rVV10": 5.2, "r²SCAN": 5.0, "PBEsol": 6.2, "LDA": 6.1, "HSE06": 5.4}, "d31_pm_per_V": {"r²SCAN+rVV10": -2.2, "r²SCAN": -2.1, "PBEsol": -2.6, "LDA": -2.6, "HSE06": -2.2}, "d15_pm_per_V": {"r²SCAN+rVV10": -2.5, "r²SCAN": -2.3, "PBEsol": -3.0, "LDA": -3.0, "HSE06": -2.5}, "d33f_pm_per_V": {"r²SCAN+rVV10": 3.9, "r²SCAN": 3.79, "PBEsol": 4.44, "LDA": 4.41, "HSE06": 4.01}, "e31f_C_per_m2": {"r²SCAN+rVV10": -1.01, "r²SCAN": -0.97, "PBEsol": -1.11, "LDA": -1.16, "HSE06": -1.03}, "thickness_coupling_kt2_percent": {"r²SCAN+rVV10": 6.1, "r²SCAN": 5.8, "PBEsol": 6.6, "LDA": 7.0, "HSE06": 6.5}, "C33_GPa": {"r²SCAN+rVV10": 370, "r²SCAN": 369, "PBEsol": 341, "LDA": 358, "HSE06": 367}, "C11_GPa": {"r²SCAN+rVV10": 392, "r²SCAN": 390, "PBEsol": 362, "LDA": 380, "HSE06": 392}, "C12_GPa": {"r²SCAN+rVV10": 142, "r²SCAN": 139, "PBEsol": 137, "LDA": 145, "HSE06": 142}, "C13_GPa": {"r²SCAN+rVV10": 113, "r²SCAN": 110, "PBEsol": 113, "LDA": 119, "HSE06": 114}, "C44_GPa": {"r²SCAN+rVV10": 115, "r²SCAN": 116, "PBEsol": 104, "LDA": 108, "HSE06": 117}, "sound_speed_along_c_km_per_s": {"r²SCAN+rVV10": 10.71, "r²SCAN": 10.7, "PBEsol": 10.34, "LDA": 10.48, "HSE06": 10.68}, "gap_eV": {"r²SCAN+rVV10": 1.53, "r²SCAN": 1.54, "PBEsol": 0.59, "LDA": 0.37, "HSE06": 3.08}, "lattice_constants_A": {"r²SCAN+rVV10": [3.114, 4.99], "r²SCAN": [3.118, 4.996], "PBEsol": [3.121, 4.998], "LDA": [3.096, 4.958], "HSE06": [3.117, 4.985]}, "what_explains_them_in_r²SCAN+rVV10": {"c_over_a": 1.602, "mean_u": 0.3816, "least_and_most_buckling_of_a_column_A": [0.55, 0.6], "volume_per_cation_site_A3": 20.96, "density_g_per_cm3": 3.438, "by_element": {"Al": {"coordination": 4.0, "bond_A": 1.89, "bader_charge_e": 2.5, "born_charge_11_33_e": [2.58, 2.72], "shift_against_N_pm_per_MV_per_cm": 0.21, "shift_against_N_pm_per_percent_of_strain": 0.93}, "Fe": {"coordination": 4.0, "bond_A": 1.96, "bader_charge_e": 1.53, "born_charge_11_33_e": [2.13, 2.42], "shift_against_N_pm_per_MV_per_cm": 0.21, "shift_against_N_pm_per_percent_of_strain": 1.33}, "N": {"coordination": 4.0, "bond_A": 1.895, "bader_charge_e": -2.42, "born_charge_11_33_e": [-2.54, -2.7]}}, "moment_muB": 20.0, "effective_polar_frequency_11_33_per_cm": [665, 608], "ions'_part_of_the_permittivity_33": {"linear": 4.98, "between fields of ±1 MV/cm": 4.98}, "with_the_ions_clamped": {"e33_C_per_m2": -0.52, "C33_GPa": 462}, "ions'_part_of_e33_C_per_m2": {"linear": 1.97, "between strains of ±0.5%": 1.97}}}}, "changes": {"from": "AlN, stress-free", "the wurtzite phase's static permittivity along c": {"r²SCAN+rVV10": 0.62, "r²SCAN": 0.63, "PBEsol": 0.89, "LDA": 0.92, "HSE06": 0.5, "methods_agree_on_the_sign": "yes"}, "the wurtzite phase's e33, in C/m²": {"r²SCAN+rVV10": -0.07, "r²SCAN": -0.06, "PBEsol": -0.07, "LDA": -0.06, "HSE06": -0.06, "methods_agree_on_the_sign": "yes"}, "the wurtzite phase's d33 with its plane clamped, in pm/V": {"r²SCAN+rVV10": -0.02, "r²SCAN": -0.02, "PBEsol": -0.04, "LDA": -0.02, "HSE06": -0.01, "methods_agree_on_the_sign": "too close to tell"}, "the wurtzite phase's thickness coupling kt², in %": {"r²SCAN+rVV10": -0.7, "r²SCAN": -0.6, "PBEsol": -1.0, "LDA": -0.9, "HSE06": -0.6, "methods_agree_on_the_sign": "yes"}, "the wurtzite phase's C33, in GPa": {"r²SCAN+rVV10": -14, "r²SCAN": -15, "PBEsol": -13, "LDA": -13, "HSE06": -14, "methods_agree_on_the_sign": "yes"}}, "r²SCAN+rVV10_structure_of_the_wurtzite_phase": {"cell_A": [[9.343, 0.0, 0.0], [0.0, 10.789, 0.0], [0.0, 0.0, 9.979]], "fractional_positions": {"Al": "0.9996 0.0004 0.0003; 0.1662 0.2499 0.0000; 0.0004 0.1667 0.2503; 0.1657 0.4164 0.2487; 0.9989 0.0004 0.5004; 0.1653 0.2500 0.5005; 0.9999 0.1666 0.7501; 0.1646 0.4163 0.7515; 0.9995 0.5002 0.0001; 0.1659 0.7499 0.0004; 0.0006 0.6664 0.2505; 0.1659 0.9163 0.2486; 0.9986 0.5001 0.5007; 0.1652 0.7500 0.5006; 0.0001 0.6663 0.7500; 0.1650 0.9164 0.7513; 0.3331 0.9998 0.9995; 0.5002 0.2488 0.0009; 0.3325 0.1669 0.2487; 0.4999 0.4154 0.2482; 0.5014 0.2487 0.4990; 0.3323 0.1667 0.7512; 0.3322 0.5006 0.0001; 0.4999 0.7503 0.9987; 0.3323 0.6673 0.2489; 0.5001 0.9177 0.2490; 0.5003 0.7506 0.5014; 0.3323 0.6689 0.7512; 0.5009 0.9169 0.7509; 0.6671 0.0000 0.0001; 0.8335 0.2499 0.0003; 0.6672 0.1664 0.2499; 0.8345 0.4156 0.2504; 0.6683 0.0001 0.5005; 0.8335 0.2498 0.4998; 0.6678 0.1655 0.7504; 0.8346 0.4159 0.7505; 0.6679 0.5001 0.9996; 0.8340 0.7505 0.9989; 0.8339 0.9179 0.2504; 0.6688 0.4995 0.5000; 0.8344 0.7508 0.5010; 0.6674 0.6678 0.7496; 0.8339 0.9169 0.7503", "Fe": "0.3329 0.9999 0.4996; 0.5012 0.4157 0.7497; 0.3334 0.4999 0.4975; 0.6668 0.6671 0.2496", "N": "0.0001 0.0010 0.1904; 0.1661 0.2500 0.1899; 0.9996 0.1662 0.4410; 0.1601 0.4143 0.4382; 0.9999 0.0004 0.6910; 0.1664 0.2501 0.6911; 0.9998 0.1667 0.9405; 0.1659 0.4165 0.9418; 0.9995 0.5003 0.1902; 0.1660 0.7497 0.1902; 0.9994 0.6660 0.4412; 0.1603 0.9144 0.4384; 0.9997 0.4997 0.6910; 0.1657 0.7509 0.6909; 0.0000 0.6663 0.9402; 0.1658 0.9165 0.9418; 0.3327 0.0003 0.1907; 0.5000 0.2484 0.1908; 0.3327 0.1723 0.4383; 0.5066 0.4140 0.4388; 0.3325 0.9994 0.6970; 0.5002 0.2435 0.6886; 0.3331 0.1670 0.9414; 0.4999 0.4164 0.9469; 0.3329 0.5001 0.1915; 0.4947 0.7530 0.1878; 0.3333 0.6730 0.4385; 0.5061 0.9147 0.4388; 0.3268 0.5035 0.6952; 0.4996 0.7505 0.6919; 0.3328 0.6672 0.9413; 0.5006 0.9171 0.9411; 0.6672 0.0002 0.1903; 0.8340 0.2494 0.1908; 0.6679 0.1658 0.4403; 0.8338 0.4160 0.4406; 0.6675 0.9993 0.6909; 0.8334 0.2497 0.6906; 0.6669 0.1666 0.9408; 0.8337 0.4163 0.9405; 0.6677 0.4946 0.1889; 0.8391 0.7532 0.1886; 0.6672 0.6666 0.4468; 0.8336 0.9166 0.4409; 0.6728 0.5024 0.6896; 0.8344 0.7509 0.6915; 0.6670 0.6668 0.9406; 0.8335 0.9171 0.9405"}}, "notes_on_the_results": {"doubts": ["In PBEsol and LDA the wurtzite phase's gap is under 0.6 eV, where a functional's error in the gap can weigh heavily on the responses."]}, "run_times": ["one phase's search with PET-MAD, and its r²SCAN+rVV10 relaxations in our DFT code, 2 runs (96 atoms): 129 to 294 s each on 8 vCPUs (AMD EPYC, Intel Xeon).", "r²SCAN+rVV10 relaxations and responses to fields and strains, for 1 phase, in our DFT code (96 atoms): 2,431 s on 16 vCPUs (Intel Xeon).", "the phases relaxed again in r²SCAN, in our DFT code, with steps from PET-MAD (96 atoms): 124 s on 8 vCPUs (Intel Xeon).", "r²SCAN relaxations and responses to fields and strains, for 1 phase, in our DFT code (96 atoms): 1,132 s on 16 vCPUs (Intel Xeon).", "the phases relaxed again in PBEsol, in our DFT code, with steps from PET-MAD (96 atoms): 87 s on 8 vCPUs (Intel Xeon).", "PBEsol relaxations and responses to fields and strains, for 1 phase, in our DFT code (96 atoms): 709 s on 16 vCPUs (Intel Xeon).", "the phases relaxed again in LDA, in our DFT code, with steps from PET-MAD (96 atoms): 104 s on 8 vCPUs (Intel Xeon).", "LDA relaxations and responses to fields and strains, for 1 phase, in our DFT code (96 atoms): 1,599 s on 16 vCPUs (Intel Xeon).", "HSE06 relaxations and responses to fields and strains, for 1 phase, in our DFT code (96 atoms): 223 s on one H100."]}